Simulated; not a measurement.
{"fragment": "Zn(C2H5)2", "formula": "ZnC4H10", "covered_by": "Zn*, 16 in the cell, or 15.7 a nm²", "face": "Ru(0001)", "about": "Part of a network of reactions for the thermal atomic layer deposition of Ru on itself. The slab was cut from the crystal at rev-vdW-DF2's lattice (a = 2.711, c = 4.276 Å), and is 6.4 Å thick, with its lowest 50% of atoms held. In rev-vdW-DF2's tests of this slab with Cl, CO and an adatom, a finer k-mesh than the energies' moved an energy of adsorption by up to 0.01 eV (0.5%), a wider cell (where the site was the same) by 0.01 eV (0.6%), and more held layers by 0.07 eV (3.3%), where the percentages are of those energies' mean size.", "method": "Plane-wave PAW DFT in our DFT code. rev-vdW-DF2 made the structures and vibrations, from starts that learned potentials proposed, and r²SCAN+rVV10, optB88-vdW and RPBE are single points on those structures. optB88-vdW is close kin to rev-vdW-DF2, so their agreement shows little. RPBE has no dispersion, so it binds large fragments too weakly, to the slab and to each other. A star marks what is adsorbed. Energies are electronic, with no zero-point energy unless they say so. PET-MAD ran with D3 dispersion. The slab is Ru64, with its lowest 32 atoms held, in a cell of 1.02 nm² by 27.5 Å, with a dipole correction. Its k-mesh is 2×2 shifted for structures and 3×3 shifted for energies, which are extrapolated from a Gaussian smearing of 0.2 eV. Each energy had a search for lower electronic states. rev-vdW-DF2's also tested for a magnet, and the other methods have spin only where it found one. In a bond or a structure the slab's atoms are marked (s) and the layer's (l), and z is from the slab's highest atom under the layer alone. Atoms count as bonded within 1.22 times the sum of their covalent radii plus 0.1 Å, and hollows of different stacking aren't told apart. Wavenumbers are with the slab held still, so by the reduced mass the stretch of a bond to one of its atoms is too low, by up to about half where that atom is much the lighter. The layer is held still too, so the stretch of a heavy atom's bond to one of its light atoms can be several times too low. The layer serves as the surface. Its atoms stay near their places in the lowest arrangement found in which all touch the slab, and none of the slab's moves by over about 1.8 Å. Each energy is taken against that layer alone. Whatever the equation names is added to the whole layer. Whether such a layer would form, or last at a process's temperature, isn't tested here.", "the_layer_alone_in_rev-vdW-DF2": {"copies_by_their_bonds": {"Zn to 3 Ru": 16}, "contacts_of_bonding_length_between_copies": {"Zn–Zn": 48}}, "known_errors": ["Against 9 binding energies of H, O and small molecules on Ru, Rh and Ir, derived from measurements, the mean absolute error was 0.33 eV (29% of the mean size) in rev-vdW-DF2, 0.49 (43%) in r²SCAN+rVV10, 0.33 (29%) in optB88-vdW and 0.29 (25%) in RPBE. In rev-vdW-DF2, all of them were too strong. RPBE's error is mostly that of NH₃ and two alkanes, which it binds too weakly or not at all. In rev-vdW-DF2, 7 differences between them of over 0.2 eV (0.61 on average) were 25% off, and 100% had the right sign. So rev-vdW-DF2 missed our pass mark (0.2 eV and 25%, with differences under 50% off and 85% right in sign). Trends between faces are barely tested. No measured case had a halogen, a precursor or a large ligand, or was on Mo or a compound.", "In all 26 whole reactions that were checked against tabulated enthalpies (of metal halides, carbonyls and RuO₄), all four methods put the way from the gaseous precursor to the film too far uphill, by a mean 1.6 to 1.9 eV a molecule (47% to 57% of the mean size). Their spread doesn't show this error, and how it's shared among the steps is unknown.", "That check is of clean faces. Among spectators only two values were checked, water's binding among O on Ru and CO's barrier to burning among O on Rh (with 0.44 of a layer, against the measured 0.5), and the mean absolute error was 0.18 eV (20% of the mean size) in rev-vdW-DF2, 0.33 (37%) in r²SCAN+rVV10, 0.18 (21%) in optB88-vdW and 0.27 (30%) in RPBE. These are too few for a pass.", "A lower arrangement may exist. A fragment that is no step's reactant has seldom had such a start.", "Of 161 random states and tops on covered faces, a search twice as long from another seed found one lower by over 0.1 eV for 29 (18%), by 1.12 eV at most, and only a higher one for 25. It found one for 1 of the 2 that had none.", "In 14 random cases with no spin in the narrower cells, VASP's r²SCAN+rVV10 gave the saddles' heights over their two ends within 0.008 eV of this program's on average (1.0% of their mean size), and 0.04 eV at worst."], "search": "The learned potential PET-MAD relaxed 112 starts, and then 96 changes to the lowest. The starts brought the free molecule down onto the layer, and as that could bond its centre to the surface, 72 more were docked. Another learned potential relaxed the lowest again, with more starts. DFT relaxed 5 of the proposed structures.", "reaction": "Zn(C2H5)2(g) → Zn(C2H5)2*", "its_energy_eV": {"covered": {"rev-vdW-DF2": -0.49, "r²SCAN+rVV10": -0.78, "optB88-vdW": -0.59, "RPBE": 0.48, "range": "1.26 eV, 215% of their mean size (0.29 eV without RPBE)", "signs": "differ, but only by RPBE's"}}, "in_rev-vdW-DF2": {"bonded": "Zn to 2 Zn", "bonds_to_the_slab_Å": {"Zn1–Zn(l)": [2.67, 2.67]}, "own_bonds_Å": {"Zn1–C2": 2.01, "C2–C5": 1.53, "Zn1–C9": 2.01, "C9–C12": 1.53}, "bader_charge_e": -0.14, "bader_charges_e": {"Zn1": 0.55, "C2": -0.28, "C5": 0.03, "C9": -0.28, "C12": 0.03}, "work_function_eV": {"the_layer_alone": 4.74, "with_it": 4.57}, "wavenumbers_cm-1": "31 36 48 57 66 68 76 90 120 189 197 223 246 431 480 565 628 862 881 924 925 981 985 1110 1116 1193 1196 1356 1357 1391 1396 1431 1431 1438 1440 2894 2894 2901 2904 2941 2941 2961 2964 2979 2981", "structure_Å": "Zn1 0.00 0.00 4.50; C2 1.83 0.08 5.34; H3 1.68 -0.62 6.19; H4 2.65 -0.33 4.74; C5 2.15 1.49 5.84; H6 3.07 1.51 6.45; H7 1.34 1.91 6.46; H8 2.30 2.19 5.00; C9 -1.83 -0.05 5.33; H10 -2.65 0.37 4.73; H11 -1.68 0.64 6.18; C12 -2.17 -1.46 5.83; H13 -2.34 -2.16 4.99; H14 -1.37 -1.89 6.45; H15 -3.09 -1.46 6.44; Zn(l) -1.37 0.03 2.21; Zn(l) 1.37 0.04 2.21"}, "notes": ["On the clean face it relaxed to Zn(C2H5)* + C2H5*."], "run_times": ["a search for a fragment's layers with the learned potential PET-MAD (82 atoms): 614 s on 16 vCPUs (AMD EPYC).", "anneals by molecular dynamics, and relaxations with a learned potential, and not DFT (80 atoms): 106 s on one shared H100.", "relaxations with a learned potential, and not DFT, 2 runs (80 to 95 atoms): 1 to 33 s each on one shared H100.", "rev-vdW-DF2 relaxation of a slab in our DFT code, 7 runs (80 to 95 atoms): 33 to 875 s each on 16 vCPUs (AMD EPYC, Intel Xeon).", "rev-vdW-DF2 single point on a slab in our DFT code, with a search for lower electronic states, 5 runs (80 to 95 atoms): 42 to 554 s each on 16 vCPUs (AMD EPYC, Intel Xeon).", "a search for a fragment's poses with the learned potential PET-MAD (95 atoms): 1,537 s on 16 vCPUs (AMD EPYC).", "r²SCAN+rVV10 single point on a slab in our DFT code, with a search for lower electronic states, 2 runs (80 to 95 atoms): 159 to 196 s each on 16 vCPUs (AMD EPYC).", "optB88-vdW single point on a slab in our DFT code, with a search for lower electronic states, 2 runs (80 to 95 atoms): 80 to 114 s each on 16 vCPUs (Intel Xeon).", "RPBE single point on a slab in our DFT code, with a search for lower electronic states, 2 runs (80 to 95 atoms): 57 to 116 s each on 16 vCPUs (Intel Xeon).", "rev-vdW-DF2 force constants of an adsorbate by finite differences in our DFT code, 3 runs (95 atoms): 653 to 1,932 s each on 16 vCPUs (AMD EPYC, Intel Xeon)."]}